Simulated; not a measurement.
{"formula": "SrGe2F6", "space_group": "C2/c", "property": "effective masses", "method": {"name": "r²SCAN without spin–orbit coupling or phonons, as the bare bands' conductivity masses, averaged over each edge's carriers at 300 K", "program": "The DFT code and BoltzTraP2 26.3.1", "known_error": "We have no test on bands as narrow as its holes', whose masses depend strongly on the functional, and whose real carriers often hop as small polarons, while in our tests the electrons' masses of 12 semiconductors were 8% off HSE06's."}, "notes": ["A carrier's mass is the harmonic mean over directions.", "The distance to the next band is the least at one k-point, among the states within 0.1 eV of the edge.", "Coordinates of k are in the reciprocal axes of the conventional cell.", "The remaining notes are on the crystal's structure and ground state.", "The gap of a halide in r²SCAN is typically 25 to 35% too narrow, by our tests."], "values": {"electron_mass_mₑ": 1.2, "electron_masses_by_direction_mₑ": {"along b": 0.8, "at 17° from a": 1.2, "at 17° from the normal to the ab plane": 2.1}, "electron_density_of_states_mass_mₑ": 1.9, "effective_density_of_conduction_states_at_300_K_per_cm3": 6.4e+19, "conduction_bottom_at": "near k = (0.22, 0, 0.15)", "distance_to_the_next_conduction_band_eV": 0.22, "hole_mass_mₑ": 6.5, "hole_masses_by_direction_mₑ": {"along b": 4.2, "at 15° from the normal to the bc plane": 5.2, "at 15° from c": 35}, "hole_density_of_states_mass_mₑ": 6.8, "effective_density_of_valence_states_at_300_K_per_cm3": 4.4e+20, "valence_top_at": "Γ", "distance_to_the_next_valence_band_eV": 0.03}, "structure": {"cell": {"a": 10.221, "b": 11.453, "c": 7.892, "beta": 132.78}, "sites": [["Sr", "4e", 0, 0.0772, 0.25], ["Ge", "8f", 0.1314, 0.3818, 0.1392], ["F", "8f", 0.1193, 0.0897, 0.6774], ["F", "8f", 0.1726, 0.2333, 0.259], ["F", "8f", 0.1812, 0.4427, 0.3958]], "relaxed_in": "r²SCAN", "starting_structure": "a calculated one from the Alexandria database"}, "ground_state": {"method": "r²SCAN", "program": "dft", "energy_above_hull_meV_per_atom": 87, "magnetic_order": "none"}, "run_times": {"this_property": ["r²SCAN single point with band energies, 5 runs (18 atoms, 3×3×3 k-mesh): from 10 s (bands at 53 k-points) to 22 s (bands at 320 k-points) on 16 vCPUs (AMD EPYC), summing to 87 s.", "r²SCAN single point with band energies, 2 runs (18 atoms, 3×3×3 k-mesh): 8 s (bands at 5 k-points) and 8 s (bands at 1 k-point) on 4 vCPUs (AMD EPYC).", "BoltzTraP2, band interpolation and Boltzmann transport (18 atoms, 4 bands, 568 irreducible k-points): 20 s on 4 vCPUs (AMD EPYC).", "Together these used 26 vCPU-minutes."]}}